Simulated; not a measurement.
{"formula": "Zr2Ti3Rh", "space_group": "R-3m", "property": "optical response and colour of a metal", "method": {"name": "r²SCAN", "program": "dft", "known_error": "In our tests on 21 metals, its reflectance near 633 nm missed the measured one by 4 percentage points in the median, but by 19 to 28 in copper, TiN and AuAl₂, and in an earlier test by 38 in VN."}, "notes": ["The spectrum is that of independent particles, without local fields or spin–orbit coupling. The free electrons' damping isn't calculated, but taken as 0.1 eV. The transitions between bands are smeared by 0.1 eV, and their lifetimes, which would smooth peaks and dips, are left out.", "A reflectance is a flat surface's at normal incidence, and the colour is that of its mirror reflection in daylight. They and ε are means over polarisations. The film is free-standing and has that mean ε, and the sunlight is AM1.5G. The sphere is far smaller than the wavelength, and a value for a range is a mean over photon energy.", "The lowest plasmon is taken as the first energy at which ε₁ rises through zero with an ε₂ under 2, or under 5 if that zero is sharp. The strongest peak of energy loss can lie far higher. Over 8 eV ε₁ often grazes zero, so the plasmon can be many eV wide, and another zero could have counted. Its energy hasn't been tested against measurement."], "values": {"unscreened_plasma_energy_of_free_electrons_eV": 3.07, "least_unscreened_plasma_energy_over_polarisations_eV": 2.91, "polarisation_of_plasmon_and_onset": "along c", "lowest_plasmon_eV": 9.8, "interband_onset_eV": null, "reflectance_percent": {"450 nm": 56, "550 nm": 58, "633 nm": 62, "650 nm": 62}, "permittivity_at_633_nm": {"ε1": -4.1, "ε2": 28}, "interband_ε2": {"0.5 eV": 82, "0.75 eV": 62, "1 eV": 41, "1.25 eV": 34, "1.5 eV": 33, "2 eV": 27, "3 eV": 16, "5 eV": 11}, "plasmonic_quality_−ε1/ε2_at_633_nm": 0.14, "colour_CIELAB": {"L*": 81, "a*": 2, "b*": 2, "C*": 3}, "sunlight_absorbed_by_an_opaque_piece_percent": 38, "daylight_through_a_10_nm_film_percent": 18, "width_of_hyperbolic_range_eV": 0.0, "absorption_of_a_small_sphere_in_water_um2_per_um3": {"400 to 700 nm": 13, "700 to 1350 nm": 4.1}, "mean_interband_ε2_from_800_to_2500_nm": 48}, "structure": {"cell": {"a": 5.623, "c": 12.04}, "sites": [["Zr", "6c", 0, 0, 0.3759], ["Ti", "9d", 0.5, 0, 0.5], ["Rh", "3a", 0, 0, 0]], "relaxed_in": "r²SCAN", "starting_structure": "a guess, made by putting other elements into another crystal's structure, and relaxing or resizing it with learned potentials"}, "ground_state": {"method": "r²SCAN", "program": "dft", "energy_above_hull_meV_per_atom": 0, "magnetic_order": "none"}, "notes_on_the_results": {"notes": ["The free electrons' plasma energy is 3.07 eV (2.9 across c and 3.4 along c). The plasmon is given for light polarised along c, where the crystal conducts best. That polarisation's ε₁ first rises through zero at 0.52 eV, but with an ε₂ of 90 that is too damped to count as a plasmon. The lowest zero that is sharp, or has little loss, is the plasmon at 9.80 eV.", "For light polarised along c, the ε₂ of the transitions between bands is already over 1 at 0.3 eV, the lowest energy that is looked at, so no onset is given. A clear window, in which it stays under 1 just above the plasmon, is looked for only where the plasmon lies under 5 eV.", "At 633 nm, depending on the polarisation, it reflects 60% across c and 65% along c, a contrast of 4 points by the unrounded values.", "The absorption of a small sphere of it in water has no strong, clear peak between 0.5 and 5 eV, but rises to 48 μm² per μm³ by 5 eV. The sphere's plasmon needs ε₁ near −3.5 and a small ε₂.", "From 1.54 eV to 1.85 eV, ε₁ is negative for one polarisation and positive for another, and that is the widest of several such stretches. But to count as hyperbolic it has to be larger in size than ε₂ in both, and no such range is 0.05 eV wide. Within that stretch it comes nearest at 1.77 eV, where ε is −3.9 + 28i across c and 6.7 + 41i along c."]}, "run_times": {"this_property": ["r²SCAN single point with independent-particle optics (6 atoms, 676 k-points, 63 empty bands): 22 min on 4 vCPUs (AMD EPYC)."]}}